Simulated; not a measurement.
{"formula": "Na3NiH5", "space_group": "Cmcm", "property": "elastic stiffness", "method": {"name": "r²SCAN, from the stresses under strains of about 1% with the atoms relaxed, at 0 K", "program": "dft", "known_error": "In our tests of r²SCAN on semiconductors and insulators without moments, the bulk modulus was typically 6% from the measured one (167 crystals), and the shear modulus 4%, mostly too high (57)."}, "notes": ["The constants are the independent ones, in Voigt's notation, with x along a and y in the plane of a and b.", "The first three moduli are a polycrystal's, as Hill's means of Reuss's and Voigt's bounds, and they give the sound speeds and the Debye temperature. The hydrostatic bulk modulus is a single crystal's, in the limit of zero pressure. The minimum conductivity is Cahill's estimate of what vibrations alone would carry in the same solid fully disordered, at high temperature, and isn't the crystal's.", "An elastically stable crystal can still have unstable vibrations."], "structure": {"cell": {"a": 7.536, "b": 6.89, "c": 7.402}, "sites": [["Na", "4c", 0, 0.1723, 0.25], ["Na", "8e", 0.2919, 0, 0], ["Ni", "4c", 0, 0.7472, 0.25], ["H", "4c", 0, 0.5069, 0.25], ["H", "8f", 0, 0.2048, 0.5494], ["H", "8g", 0.2002, 0.7722, 0.25]], "relaxed_in": "r²SCAN", "starting_structure": "a calculated one from the Open Quantum Materials Database"}, "values": {"bulk_modulus_GPa": 33.3, "shear_modulus_GPa": 22.7, "young_modulus_GPa": 55.5, "poisson_ratio": 0.22, "elastically_stable": true, "elastic_constants_GPa": {"C11": 53.7, "C12": 19.4, "C13": 15.6, "C22": 61.9, "C23": 20.2, "C33": 77.0, "C44": 26.1, "C55": 24.7, "C66": 18.6}, "density_g_per_cm3": 2.29, "hydrostatic_bulk_modulus_GPa": 33.0, "bulk_modulus_bounds_GPa": [33.0, 33.7], "shear_modulus_bounds_GPa": [22.4, 23.0], "universal_anisotropy_index": 0.17, "bulk_over_shear_modulus": 1.47, "young_moduli_along_x_y_z_GPa": [46.4, 52.0, 68.6], "linear_compressibilities_along_x_y_z_per_TPa": [12.9, 9.55, 7.87], "longitudinal_sound_speed_km_per_s": 5.27, "transverse_sound_speed_km_per_s": 3.15, "mean_sound_speed_km_per_s": 3.48, "debye_temperature_K": 471, "minimum_lattice_thermal_conductivity_W_per_m_K": 1.3}, "ground_state": {"method": "r²SCAN", "program": "dft", "energy_above_hull_meV_per_atom": 9, "magnetic_order": "none"}, "notes_on_the_results": {"notes": ["The remaining notes are on the crystal's structure and ground state.", "At its size, the gap in r²SCAN is typically 20 to 40% too narrow, by our tests, and can be under half the real one."]}, "run_times": {"this_property": ["r²SCAN relaxation in a fixed cell for the elastic constants, 7 runs (18 atoms, 256 k-points): from 9 s (2 steps) to 26 s (5 steps) on 16 vCPUs (AMD EPYC), summing to 2.3 min."]}}